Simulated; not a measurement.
{"material": "amorphous Sc₀.₈Ti₀.₂O₀.₉₇N₀.₄₂ on SiGe", "family": "amorphous insulators on silicon, germanium and other cubic channels", "design": {"channel": "SiGe", "host": "Sc", "guest": "Ti", "share": 0.2, "nitrogen": 0.3}, "what": "one periodic stack of amorphous Sc₀.₈Ti₀.₂O₀.₉₇N₀.₄₂ and SiGe(001), with two interfaces", "formula": "Sc43Ti11Ge44N27O62Si44", "method": "A stack is periodic, with two abrupt interfaces on SiGe(001), and has no native oxide, interlayer, hydrogen or fixed charge. The insulator has just enough extra anions to take the electrons of the faces' cut bonds. The channel is an unstrained, ordered cell of eight atoms, and not a random alloy. The insulator was melted and quenched between the faces by the learned potential PET-MAD, with every mass set to 25 u, under restraints that keep the channel whole, its back bonds free of anions, the anions apart and the film unpolarised. Then r²SCAN relaxed it for up to about eight steps at one k-point, with the channel's inner planes held, and lined up the two sides by the potentials at their atoms. The insulator's edges are medians over 6 cells of the glass alone, which PET-MAD quenched and r²SCAN relaxed. They are from PBE0 with 1/ε∞ of exact exchange, in one snapshot of PET-MAD's zero-point and 300 K vibrations. The channel's edges are HSE06's at r²SCAN's lattice, with the valence edge raised as spin–orbit coupling raises r²SCAN's. The code is our DFT code, but for the channel's lattice and spin–orbit shift and the glass's ε∞, which are VASP's.", "check_against_measurements": {"summary": "This method failed its check, against internal photoemission from one group on 12 channels and photoemission from seven groups on silicon. Between channels, a change in the insulator's conduction edge over the channel's valence edge was 0.68 eV off (root mean square), where 0.5 was allowed and predicting no change gives 0.70. A change of insulator was 0.69 eV off for electrons, against 0.64, and 0.87 for holes, against 0.92. Without silica, both were about twice as far off as predicting no change. Against internal photoemission, the conduction edges of insulators other than silica lay 0.5 eV too low on silicon, on average, and 0.5 eV too high on germanium. Barriers for holes were 0.7 eV too high on average, and Al₂O₃'s and HfO₂'s on silicon 0.9 to 2.3 eV too high. Nine of the alloy channels weren't compared, SiGe among them. The channel's gap, which the barrier for electrons subtracts, is unchecked, as are the density, the permittivity and the bonds.", "properties": {}}, "caveats": ["The potential feels no long-range field, and it sets where the ions near the interface end up, and so the interface's dipole. Melting eight pairs again in r²SCAN moved their mean barriers by up to 0.7 eV, and the standard errors leave that out.", "A stack has a gap if r²SCAN gives it over 0.3 eV at its one k-point. The others are averaged in, and the mean is unsound if they are the majority.", "By our own rule, a cell is partly crystallised if its cations' strongest Bragg peak is over half a perfect crystal's. Glassy ones have 0.15 to 0.4 of it, and some lie between.", "The hybrid's gaps of these glasses can miss those of real films by about 2 eV either way. Silica's is 9.9 eV against a measured 8.9 (Afanas'ev and Stesmans, 2000)."], "this_stack": {"electron_barrier_ev": 1.744, "hole_barrier_ev": 1.22, "r2scan_gap_at_one_k_point_ev": 0.56}, "mean_of_all_stacks": {"electron_barrier_ev": 1.303, "hole_barrier_ev": 1.661, "percent_with_a_gap": 90.0}, "partly_crystallised": false, "strongest_bragg_peak_of_the_cations": 0.213, "mean_atom_of_the_channel_faces": {"bonds_to_insulator_anions": 1.812, "bonds_to_insulator_cations": 0.062, "bonds_along_the_face": 0.0, "share_with_under_four_bonds": 0.188}, "largest_force_left_ev_angstrom": 0.102, "quench_ps": 13.8, "structure_from_learned_potential": {"lattice_angstrom": [[11.106, 0.0, 0.0], [0.0, 11.106, 0.0], [0.0, 0.0, 31.171]], "sites_fractional": [["Si", 0.9847, 0.9892, 0.4501], ["Ge", 0.2673, 0.2881, 0.4508], ["Si", 0.0306, 0.5202, 0.445], ["Ge", 0.2472, 0.7383, 0.4345], ["Si", 0.4597, 0.9519, 0.4493], ["Ge", 0.7244, 0.2481, 0.4531], ["Si", 0.4961, 0.479, 0.4502], ["Ge", 0.7668, 0.7903, 0.4455], ["Si", 0.1256, 0.3787, 0.3998], ["Ge", 0.3751, 0.1227, 0.4098], ["Si", 0.1132, 0.88, 0.4007], ["Ge", 0.3986, 0.6168, 0.3999], ["Si", 0.6176, 0.3719, 0.4019], ["Ge", 0.8733, 0.1317, 0.4076], ["Si", 0.614, 0.882, 0.4003], ["Ge", 0.8805, 0.63, 0.4052], ["Si", 0.0012, 0.2495, 0.3584], ["Ge", 0.2477, 0.0055, 0.359], ["Si", 0.9997, 0.7497, 0.3566], ["Ge", 0.2522, 0.5027, 0.3562], ["Si", 0.4988, 0.2428, 0.3587], ["Ge", 0.7471, 0.0078, 0.3581], ["Si", 0.5075, 0.7512, 0.3551], ["Ge", 0.7477, 0.5017, 0.3594], ["Si", 0.1223, 0.125, 0.3118], ["Ge", 0.3778, 0.375, 0.3118], ["Si", 0.1223, 0.625, 0.3118], ["Ge", 0.3778, 0.875, 0.3118], ["Si", 0.6223, 0.125, 0.3118], ["Ge", 0.8778, 0.375, 0.3118], ["Si", 0.6223, 0.625, 0.3118], ["Ge", 0.8778, 0.875, 0.3118], ["Si", 0.0027, 0.0, 0.2672], ["Ge", 0.2472, 0.25, 0.2672], ["Si", 0.0027, 0.5, 0.2672], ["Ge", 0.2472, 0.75, 0.2672], ["Si", 0.5027, 0.0, 0.2672], ["Ge", 0.7472, 0.25, 0.2672], ["Si", 0.5027, 0.5, 0.2672], ["Ge", 0.7472, 0.75, 0.2672], ["Si", 0.1223, 0.375, 0.2227], ["Ge", 0.3778, 0.125, 0.2227], ["Si", 0.1223, 0.875, 0.2227], ["Ge", 0.3778, 0.625, 0.2227], ["Si", 0.6223, 0.375, 0.2227], ["Ge", 0.8778, 0.125, 0.2227], ["Si", 0.6223, 0.875, 0.2227], ["Ge", 0.8778, 0.625, 0.2227], ["Si", 0.0027, 0.25, 0.1781], ["Ge", 0.2472, 0.0, 0.1781], ["Si", 0.0027, 0.75, 0.1781], ["Ge", 0.2472, 0.5, 0.1781], ["Si", 0.5027, 0.25, 0.1781], ["Ge", 0.7472, 0.0, 0.1781], ["Si", 0.5027, 0.75, 0.1781], ["Ge", 0.7472, 0.5, 0.1781], ["Si", 0.1223, 0.125, 0.1336], ["Ge", 0.3778, 0.375, 0.1336], ["Si", 0.1223, 0.625, 0.1336], ["Ge", 0.3778, 0.875, 0.1336], ["Si", 0.6223, 0.125, 0.1336], ["Ge", 0.8778, 0.375, 0.1336], ["Si", 0.6223, 0.625, 0.1336], ["Ge", 0.8778, 0.875, 0.1336], ["Si", 0.0039, 0.0054, 0.0907], ["Ge", 0.2495, 0.2451, 0.0857], ["Si", 0.0064, 0.5015, 0.0918], ["Ge", 0.2567, 0.7432, 0.0878], ["Si", 0.5053, 0.9984, 0.0839], ["Ge", 0.7477, 0.2454, 0.0866], ["Si", 0.5068, 0.4943, 0.0904], ["Ge", 0.7496, 0.7522, 0.0871], ["Si", 0.1183, 0.3822, 0.0457], ["Ge", 0.3855, 0.1284, 0.0345], ["Si", 0.1315, 0.8834, 0.0495], ["Ge", 0.4024, 0.6246, 0.043], ["Si", 0.6129, 0.3685, 0.0428], ["Ge", 0.899, 0.1377, 0.0426], ["Si", 0.6336, 0.8774, 0.0369], ["Ge", 0.8927, 0.6254, 0.0469], ["Si", 0.9825, 0.3015, 0.9946], ["Ge", 0.2277, 0.0102, 0.9974], ["Si", 0.0035, 0.7764, 0.0056], ["Ge", 0.2824, 0.47, 0.0077], ["Si", 0.4788, 0.2807, 0.9864], ["Ge", 0.7957, 0.9992, 0.995], ["Si", 0.5574, 0.7089, 0.9942], ["Ge", 0.7569, 0.4936, 0.0078], ["O", 0.8945, 0.7783, 0.5786], ["Sc", 0.9466, 0.1456, 0.6457], ["Sc", 0.7112, 0.0277, 0.6844], ["Sc", 0.4941, 0.1645, 0.7389], ["N", 0.3499, 0.5384, 0.6372], ["O", 0.6081, 0.7361, 0.7551], ["N", 0.1546, 0.0077, 0.9469], ["O", 0.5201, 0.9952, 0.5795], ["Sc", 0.2393, 0.6731, 0.6854], ["Sc", 0.6822, 0.6284, 0.5329], ["O", 0.968, 0.4522, 0.4854], ["N", 0.0846, 0.5306, 0.7139], ["N", 0.6046, 0.4286, 0.6708], ["O", 0.7471, 0.6551, 0.6435], ["Ti", 0.8813, 0.6232, 0.849], ["Sc", 0.217, 0.4355, 0.7508], ["N", 0.3238, 0.0275, 0.6339], ["O", 0.093, 0.0163, 0.6667], ["N", 0.3344, 0.2668, 0.8648], ["O", 0.5582, 0.1315, 0.6809], ["N", 0.3731, 0.4063, 0.4681], ["O", 0.056, 0.0303, 0.7587], ["O", 0.6034, 0.865, 0.6722], ["N", 0.8456, 0.3541, 0.6756], ["Ti", 0.003, 0.421, 0.6737], ["O", 0.0991, 0.3035, 0.7842], ["Sc", 0.1613, 0.5883, 0.8543], ["N", 0.8531, 0.3814, 0.9768], ["O", 0.8733, 0.2915, 0.8888], ["Sc", 0.3592, 0.6902, 0.9105], ["N", 0.4529, 0.7255, 0.8563], ["N", 0.3638, 0.8283, 0.7815], ["Sc", 0.9589, 0.3247, 0.8295], ["O", 0.2161, 0.9962, 0.8162], ["Sc", 0.6156, 0.2489, 0.6366], ["O", 0.7042, 0.3358, 0.5859], ["Sc", 0.0151, 0.1222, 0.9174], ["N", 0.2173, 0.7832, 0.8786], ["O", 0.8277, 0.5348, 0.5539], ["O", 0.1117, 0.7924, 0.7301], ["N", 0.6298, 0.0098, 0.7537], ["Ti", 0.4306, 0.467, 0.6818], ["O", 0.2265, 0.2347, 0.5975], ["N", 0.4693, 0.2571, 0.5911], ["O", 0.0325, 0.0437, 0.4953], ["N", 0.7394, 0.7081, 0.8337], ["Sc", 0.4366, 0.3553, 0.8153], ["Sc", 0.285, 0.838, 0.5336], ["O", 0.0207, 0.6526, 0.8154], ["O", 0.6285, 0.92, 0.8414], ["O", 0.6793, 0.1395, 0.8734], ["Sc", 0.2229, 0.1907, 0.8164], ["O", 0.3286, 0.0704, 0.7278], ["O", 0.8364, 0.0014, 0.8176], ["O", 0.113, 0.8185, 0.5533], ["N", 0.356, 0.5538, 0.7267], ["Sc", 0.7915, 0.1844, 0.5626], ["Ti", 0.1053, 0.8622, 0.9163], ["Sc", 0.0388, 0.6722, 0.5926], ["O", 0.7697, 0.9892, 0.547], ["O", 0.3558, 0.7942, 0.5922], ["O", 0.554, 0.23, 0.945], ["N", 0.3555, 0.3637, 0.9722], ["Sc", 0.2312, 0.9301, 0.7513], ["Sc", 0.6916, 0.5687, 0.7906], ["O", 0.1887, 0.2859, 0.5014], ["Sc", 0.7038, 0.1494, 0.7974], ["Sc", 0.4982, 0.8689, 0.7331], ["Sc", 0.9543, 0.9181, 0.5425], ["Sc", 0.0214, 0.0001, 0.8253], ["Sc", 0.447, 0.8879, 0.6358], ["O", 0.3473, 0.8598, 0.4655], ["O", 0.8648, 0.2338, 0.7866], ["N", 0.9095, 0.6089, 0.9068], ["Sc", 0.9892, 0.1974, 0.7407], ["O", 0.3297, 0.6586, 0.5236], ["O", 0.5844, 0.5391, 0.5759], ["N", 0.0787, 0.2671, 0.6835], ["N", 0.0705, 0.2876, 0.9494], ["O", 0.3599, 0.8182, 0.6903], ["N", 0.6868, 0.2489, 0.5069], ["Sc", 0.7579, 0.8139, 0.6169], ["O", 0.8648, 0.799, 0.7474], ["O", 0.7042, 0.8334, 0.9145], ["O", 0.3544, 0.3143, 0.6725], ["N", 0.8222, 0.0768, 0.9436], ["O", 0.0832, 0.4271, 0.871], ["N", 0.2608, 0.0258, 0.5483], ["Sc", 0.9783, 0.9217, 0.7082], ["Sc", 0.1263, 0.1579, 0.5429], ["Sc", 0.7316, 0.8739, 0.7875], ["O", 0.2727, 0.5353, 0.9049], ["O", 0.1011, 0.5294, 0.5523], ["O", 0.9666, 0.5022, 0.6206], ["Sc", 0.954, 0.4267, 0.9193], ["O", 0.9573, 0.2786, 0.5593], ["O", 0.5289, 0.5073, 0.8035], ["Sc", 0.4172, 0.6171, 0.5817], ["O", 0.6206, 0.7812, 0.5717], ["Ti", 0.3747, 0.0973, 0.5836], ["N", 0.7669, 0.1266, 0.6265], ["O", 0.0159, 0.042, 0.5852], ["Sc", 0.7366, 0.7169, 0.7043], ["O", 0.5365, 0.9807, 0.4919], ["O", 0.078, 0.7477, 0.9618], ["O", 0.692, 0.7774, 0.4954], ["O", 0.4669, 0.7494, 0.9565], ["O", 0.3359, 0.2918, 0.7699], ["O", 0.8363, 0.8736, 0.6701], ["O", 0.3659, 0.4464, 0.558], ["O", 0.1461, 0.608, 0.4614], ["N", 0.9799, 0.9381, 0.8879], ["Sc", 0.2516, 0.5027, 0.5122], ["Ti", 0.6111, 0.7789, 0.8664], ["Sc", 0.4069, 0.6388, 0.7866], ["N", 0.7831, 0.5537, 0.7343], ["Sc", 0.238, 0.3585, 0.9115], ["O", 0.4083, 0.9865, 0.8739], ["Sc", 0.7376, 0.2303, 0.9256], ["O", 0.583, 0.5201, 0.4902], ["O", 0.1281, 0.7534, 0.6384], ["O", 0.8828, 0.851, 0.9872], ["Sc", 0.993, 0.6579, 0.7501], ["Ti", 0.6223, 0.9231, 0.5391], ["O", 0.2657, 0.5305, 0.8072], ["N", 0.6748, 0.618, 0.9775], ["Ti", 0.9623, 0.4415, 0.5455], ["O", 0.6443, 0.285, 0.7499], ["Sc", 0.7634, 0.4842, 0.6216], ["Sc", 0.7798, 0.9809, 0.8823], ["Ti", 0.3355, 0.8723, 0.8411], ["Sc", 0.8071, 0.7167, 0.9444], ["Ti", 0.339, 0.3523, 0.6077], ["Sc", 0.2403, 0.1533, 0.6746], ["O", 0.892, 0.8831, 0.4686], ["O", 0.0605, 0.1611, 0.853], ["O", 0.524, 0.1932, 0.8133], ["O", 0.8818, 0.087, 0.7044], ["Sc", 0.5607, 0.3717, 0.5453], ["Ti", 0.7222, 0.4004, 0.7132], ["Sc", 0.1641, 0.9317, 0.613], ["Sc", 0.4855, 0.1411, 0.8747], ["O", 0.8359, 0.4787, 0.8262]]}, "structure_after_r2scan": {"lattice_angstrom": [[11.106, 0.0, 0.0], [0.0, 11.106, 0.0], [0.0, 0.0, 31.171]], "sites_fractional": [["Si", 0.9789, 0.983, 0.4484], ["Ge", 0.262, 0.2859, 0.4488], ["Si", 0.026, 0.5206, 0.4435], ["Ge", 0.2424, 0.7346, 0.4323], ["Si", 0.4514, 0.9481, 0.4481], ["Ge", 0.7213, 0.2469, 0.4522], ["Si", 0.4908, 0.4739, 0.4488], ["Ge", 0.7583, 0.7863, 0.4439], ["Si", 0.1225, 0.3781, 0.3989], ["Ge", 0.3696, 0.1209, 0.4094], ["Si", 0.1098, 0.8764, 0.3997], ["Ge", 0.396, 0.616, 0.3999], ["Si", 0.6152, 0.3688, 0.4009], ["Ge", 0.8727, 0.1306, 0.4072], ["Si", 0.6082, 0.8794, 0.3996], ["Ge", 0.8742, 0.629, 0.4046], ["Si", 0.9996, 0.2487, 0.3577], ["Ge", 0.2456, 0.0021, 0.3583], ["Si", 0.9958, 0.7472, 0.3559], ["Ge", 0.2505, 0.5011, 0.3556], ["Si", 0.4963, 0.2404, 0.3581], ["Ge", 0.7449, 0.0061, 0.3581], ["Si", 0.5044, 0.7487, 0.3543], ["Ge", 0.7456, 0.4988, 0.3586], ["Si", 0.1223, 0.125, 0.3118], ["Ge", 0.3778, 0.375, 0.3118], ["Si", 0.1223, 0.625, 0.3118], ["Ge", 0.3778, 0.875, 0.3118], ["Si", 0.6223, 0.125, 0.3118], ["Ge", 0.8778, 0.375, 0.3118], ["Si", 0.6223, 0.625, 0.3118], ["Ge", 0.8778, 0.875, 0.3118], ["Si", 0.0027, 0.0, 0.2672], ["Ge", 0.2472, 0.25, 0.2672], ["Si", 0.0027, 0.5, 0.2672], ["Ge", 0.2472, 0.75, 0.2672], ["Si", 0.5027, 0.0, 0.2672], ["Ge", 0.7472, 0.25, 0.2672], ["Si", 0.5027, 0.5, 0.2672], ["Ge", 0.7472, 0.75, 0.2672], ["Si", 0.1223, 0.375, 0.2227], ["Ge", 0.3778, 0.125, 0.2227], ["Si", 0.1223, 0.875, 0.2227], ["Ge", 0.3778, 0.625, 0.2227], ["Si", 0.6223, 0.375, 0.2227], ["Ge", 0.8778, 0.125, 0.2227], ["Si", 0.6223, 0.875, 0.2227], ["Ge", 0.8778, 0.625, 0.2227], ["Si", 0.0027, 0.25, 0.1781], ["Ge", 0.2472, 0.0, 0.1781], ["Si", 0.0027, 0.75, 0.1781], ["Ge", 0.2472, 0.5, 0.1781], ["Si", 0.5027, 0.25, 0.1781], ["Ge", 0.7472, 0.0, 0.1781], ["Si", 0.5027, 0.75, 0.1781], ["Ge", 0.7472, 0.5, 0.1781], ["Si", 0.1223, 0.125, 0.1336], ["Ge", 0.3778, 0.375, 0.1336], ["Si", 0.1223, 0.625, 0.1336], ["Ge", 0.3778, 0.875, 0.1336], ["Si", 0.6223, 0.125, 0.1336], ["Ge", 0.8778, 0.375, 0.1336], ["Si", 0.6223, 0.625, 0.1336], ["Ge", 0.8778, 0.875, 0.1336], ["Si", 0.0031, 0.0057, 0.0906], ["Ge", 0.2493, 0.2449, 0.0859], ["Si", 0.0055, 0.5019, 0.092], ["Ge", 0.2569, 0.7426, 0.0884], ["Si", 0.5036, 0.9967, 0.0839], ["Ge", 0.7469, 0.2455, 0.0869], ["Si", 0.5047, 0.4951, 0.0899], ["Ge", 0.7479, 0.753, 0.0871], ["Si", 0.1136, 0.3796, 0.0458], ["Ge", 0.3821, 0.1266, 0.0346], ["Si", 0.1276, 0.8785, 0.0501], ["Ge", 0.4007, 0.6271, 0.0418], ["Si", 0.6111, 0.367, 0.043], ["Ge", 0.8961, 0.1363, 0.0421], ["Si", 0.6293, 0.8743, 0.036], ["Ge", 0.8879, 0.6232, 0.0469], ["Si", 0.9788, 0.2984, 0.9947], ["Ge", 0.2202, 0.0053, 0.9969], ["Si", 0.9973, 0.7747, 0.0065], ["Ge", 0.2849, 0.4632, 0.0106], ["Si", 0.4757, 0.2782, 0.9873], ["Ge", 0.79, 0.9961, 0.9957], ["Si", 0.5563, 0.7073, 0.992], ["Ge", 0.7536, 0.4905, 0.0071], ["O", 0.8836, 0.7713, 0.5774], ["Sc", 0.9392, 0.1276, 0.6449], ["Sc", 0.6997, 0.0202, 0.6837], ["Sc", 0.4846, 0.1577, 0.7397], ["N", 0.3404, 0.5345, 0.6354], ["O", 0.5949, 0.7277, 0.7545], ["N", 0.1464, 0.9994, 0.9468], ["O", 0.5101, 0.9912, 0.5792], ["Sc", 0.2277, 0.669, 0.6847], ["Sc", 0.6753, 0.6226, 0.5317], ["O", 0.9658, 0.4524, 0.4839], ["N", 0.0723, 0.515, 0.7129], ["N", 0.5924, 0.4216, 0.6696], ["O", 0.7401, 0.6448, 0.6436], ["Ti", 0.8764, 0.6136, 0.8486], ["Sc", 0.2089, 0.4243, 0.7497], ["N", 0.3106, 0.0241, 0.632], ["O", 0.0829, 0.0015, 0.6665], ["N", 0.3237, 0.2582, 0.8641], ["O", 0.5452, 0.124, 0.6806], ["N", 0.3674, 0.4024, 0.4665], ["O", 0.0453, 0.0176, 0.7578], ["O", 0.591, 0.8581, 0.6712], ["N", 0.8332, 0.356, 0.6726], ["Ti", 0.9945, 0.409, 0.6707], ["O", 0.0942, 0.2899, 0.7833], ["Sc", 0.1595, 0.5759, 0.8525], ["N", 0.8495, 0.3766, 0.9768], ["O", 0.8722, 0.2756, 0.8892], ["Sc", 0.3531, 0.6826, 0.9098], ["N", 0.4461, 0.7183, 0.8558], ["N", 0.3546, 0.818, 0.7804], ["Sc", 0.9566, 0.3115, 0.8292], ["O", 0.2042, 0.9815, 0.8146], ["Sc", 0.6052, 0.24, 0.6361], ["O", 0.6931, 0.3268, 0.5851], ["Sc", 0.0056, 0.1171, 0.9167], ["N", 0.21, 0.7742, 0.8784], ["O", 0.8193, 0.5254, 0.5515], ["O", 0.1004, 0.7774, 0.7282], ["N", 0.6175, 0.0013, 0.7541], ["Ti", 0.4182, 0.4607, 0.6802], ["O", 0.2171, 0.2309, 0.5923], ["N", 0.4596, 0.253, 0.5904], ["O", 0.0257, 0.0338, 0.4941], ["N", 0.7323, 0.6962, 0.8331], ["Sc", 0.4186, 0.3548, 0.8153], ["Sc", 0.2757, 0.8338, 0.5327], ["O", 0.0167, 0.6384, 0.8142], ["O", 0.6225, 0.9068, 0.8426], ["O", 0.6714, 0.1312, 0.8732], ["Sc", 0.2164, 0.1754, 0.8152], ["O", 0.3171, 0.0625, 0.7276], ["O", 0.8271, 0.9905, 0.8173], ["O", 0.1033, 0.8121, 0.552], ["N", 0.3448, 0.5484, 0.7251], ["Sc", 0.7815, 0.1774, 0.562], ["Ti", 0.0967, 0.8535, 0.9156], ["Sc", 0.0307, 0.6656, 0.5902], ["O", 0.7601, 0.9856, 0.5445], ["O", 0.3447, 0.7906, 0.5913], ["O", 0.5484, 0.2284, 0.9454], ["N", 0.3512, 0.3595, 0.9736], ["Sc", 0.2211, 0.9164, 0.7488], ["Sc", 0.687, 0.5519, 0.7922], ["O", 0.181, 0.2768, 0.4981], ["Sc", 0.696, 0.1427, 0.7965], ["Sc", 0.4889, 0.8626, 0.7321], ["Sc", 0.9434, 0.9115, 0.5419], ["Sc", 0.0132, 0.9887, 0.8244], ["Sc", 0.435, 0.8855, 0.6352], ["O", 0.337, 0.8566, 0.4627], ["O", 0.8598, 0.2228, 0.787], ["N", 0.9007, 0.598, 0.9062], ["Sc", 0.9805, 0.1845, 0.7402], ["O", 0.3248, 0.6562, 0.5209], ["O", 0.5783, 0.5338, 0.5747], ["N", 0.0632, 0.252, 0.6807], ["N", 0.0651, 0.2803, 0.9495], ["O", 0.3436, 0.8171, 0.6897], ["N", 0.6751, 0.2419, 0.5052], ["Sc", 0.7468, 0.8027, 0.6171], ["O", 0.8535, 0.7886, 0.747], ["O", 0.7046, 0.8218, 0.915], ["O", 0.3363, 0.3102, 0.67], ["N", 0.8153, 0.069, 0.9436], ["O", 0.0791, 0.417, 0.8708], ["N", 0.2532, 0.0206, 0.5457], ["Sc", 0.9653, 0.9091, 0.7085], ["Sc", 0.117, 0.1516, 0.5405], ["Sc", 0.7206, 0.8638, 0.7877], ["O", 0.2696, 0.526, 0.9038], ["O", 0.097, 0.5253, 0.55], ["O", 0.9609, 0.4888, 0.6159], ["Sc", 0.9474, 0.4177, 0.918], ["O", 0.9474, 0.2709, 0.5555], ["O", 0.5226, 0.497, 0.8025], ["Sc", 0.4101, 0.6133, 0.5804], ["O", 0.6109, 0.7749, 0.5704], ["Ti", 0.3633, 0.0938, 0.5817], ["N", 0.7555, 0.1163, 0.6257], ["O", 0.0069, 0.0341, 0.5844], ["Sc", 0.7252, 0.706, 0.705], ["O", 0.5234, 0.9731, 0.4919], ["O", 0.0612, 0.74, 0.9612], ["O", 0.6863, 0.771, 0.494], ["O", 0.4697, 0.7453, 0.9529], ["O", 0.3303, 0.2818, 0.768], ["O", 0.8249, 0.866, 0.6695], ["O", 0.3597, 0.4435, 0.5565], ["O", 0.1419, 0.6097, 0.459], ["N", 0.9712, 0.9277, 0.8875], ["Sc", 0.2465, 0.4997, 0.5108], ["Ti", 0.6067, 0.766, 0.8678], ["Sc", 0.4052, 0.631, 0.7843], ["N", 0.7746, 0.5457, 0.7351], ["Sc", 0.2306, 0.3504, 0.9113], ["O", 0.3995, 0.9849, 0.8686], ["Sc", 0.7301, 0.2213, 0.9248], ["O", 0.5764, 0.5148, 0.4889], ["O", 0.1191, 0.7435, 0.6365], ["O", 0.8778, 0.8508, 0.9888], ["Sc", 0.9803, 0.6429, 0.7492], ["Ti", 0.6121, 0.9184, 0.5389], ["O", 0.2667, 0.5127, 0.8065], ["N", 0.6726, 0.6145, 0.9765], ["Ti", 0.9569, 0.4354, 0.545], ["O", 0.6433, 0.2721, 0.7474], ["Sc", 0.7551, 0.4759, 0.62], ["Sc", 0.7711, 0.9716, 0.8821], ["Ti", 0.3274, 0.8634, 0.8394], ["Sc", 0.8114, 0.7116, 0.9454], ["Ti", 0.328, 0.3464, 0.606], ["Sc", 0.231, 0.1438, 0.6751], ["O", 0.8833, 0.8786, 0.4653], ["O", 0.0545, 0.1491, 0.8523], ["O", 0.5182, 0.1946, 0.8125], ["O", 0.8707, 0.0769, 0.7039], ["Sc", 0.5513, 0.3672, 0.5446], ["Ti", 0.7119, 0.3945, 0.7115], ["Sc", 0.1543, 0.9217, 0.6125], ["Sc", 0.4785, 0.1375, 0.8728], ["O", 0.831, 0.4667, 0.8276]]}, "definitions": "The barrier for holes is the channel's valence edge less the insulator's, and that for electrons is the insulator's conduction edge less the channel's. By our own rule, the glass's valence edge passes over one filled level for every 20 anions, which in oxides usually puts it 0.2 to 0.7 eV under the highest, and with nitrogen can put it further. Its conduction edge passes over up to as many empty levels that are spread over fewer than ten atoms.", "run_times": ["r²SCAN and HSE06 on the channel's crystal in our DFT code (8 atoms): 40 s on 16 vCPUs (AMD EPYC).", "melt, quench and vibrations of the glass with PET-MAD, 6 runs (110 atoms): 1,039 to 2,743 s each on 4 vCPUs (AMD EPYC, Intel Xeon).", "r²SCAN relaxation of the glass in our DFT code, 6 runs (110 atoms): 439 to 828 s each on 16 vCPUs (Intel Xeon).", "levels of the glass in our DFT code, once with HSE06 and twice with dielectric-dependent PBE0, 6 runs (110 atoms): 447 to 686 s each on 16 vCPUs (AMD EPYC, Intel Xeon).", "melt and quench of the insulator on the channel with PET-MAD, 10 runs (231 atoms): 838 to 1,572 s each on 16 vCPUs (AMD EPYC, Intel Xeon).", "r²SCAN relaxation of the stack in our DFT code, 10 runs (231 atoms): 245 to 659 s each on 16 vCPUs (AMD EPYC, Intel Xeon)."]}